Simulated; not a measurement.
{"material": "amorphous Mg₀.₆Si₀.₄O₁.₀₂N₀.₂₅ on GaN", "family": "amorphous insulators on GaN and silicon carbide", "design": {"channel": "GaN", "host": "Mg", "guest": "Si", "share": 0.4, "nitrogen": 0.2}, "what": "one cell of amorphous Mg₀.₆Si₀.₄O₁.₀₂N₀.₂₅", "formula": "Mg33N14O56Si22", "method": "Quenched from the melt with the learned potential PET-MAD, which also gave the vibrations, and relaxed with its cell in r²SCAN (our DFT code). The gap with vibrations is from one snapshot, so its difference from the gap at rest is noisy. A gap is at Γ. It passes over one filled level for every 20 anions, and up to as many empty ones that are spread over fewer than ten atoms. The optical permittivity is from r²SCAN in VASP.", "check_against_measurements": {"summary": "Barriers for holes were compared with 18 photoemission values from three groups, mostly of simple oxides on GaN. A change of insulator within one group's values was 0.63 eV off, against 1.03 eV for predicting no change, but among the metal oxides alone it was hardly better than predicting no change. Barriers for electrons failed the same check (1.6 eV off, no better than no change), and oxynitrides, the interface's own dipole and the other properties are unchecked.", "properties": {"barrier for holes": {"bar": "missed, with an error in a change of 0.63 eV, where 0.5 was allowed and predicting no change gives 1.03", "least_change_taken_as_resolved": "0.65 eV"}}, "failed": {"barrier for electrons": "an error in a change of 1.63 eV, against a bar of 0.50 and 1.60 for predicting no change"}}, "known_limit": "Against 12 measured cases on GaN and SiC, ten of this method's conduction edges were within about 0.8 eV, as often high as low. MgO's was about 3 eV too low, and that of an oxide of Al and Ti 1.5 eV too high. So a change in the barrier for electrons between insulators was no better than predicting none.", "caveats": ["By our own rule, a cell is partly crystallised if its cations' strongest Bragg peak is over half a perfect crystal's. Glassy ones have 0.15 to 0.4 of it, and some lie between.", "The hybrid's gaps of these glasses can miss those of real films by about 2 eV either way. Silica's is 9.9 eV against a measured 8.9 (Afanas'ev and Stesmans, 2000), and MgO's barriers on GaN are 2.3 eV for holes and 0.1 for electrons, against a measured 1.2 and 2.8 (Supardan and colleagues, 2019)."], "quench_ps": 14.1, "partly_crystallised": false, "density_g_cm3": 2.735, "optical_permittivity_zz": 2.786, "gap_ev": {"r2scan": 3.348, "hse06": 4.211, "dielectric_dependent_pbe0": 5.877, "dielectric_dependent_pbe0_with_vibrations": 5.616}, "cations": {"Mg": {"anions_around": 4.606, "median_bond_angstrom": 2.067}, "Si": {"anions_around": 3.955, "median_bond_angstrom": 1.652}}, "largest_force_left_ev_angstrom": 0.046, "structure_from_learned_potential": {"lattice_angstrom": [[11.571, 0.0, 0.0], [0.0, 11.571, 0.0], [0.0, 0.0, 11.571]], "sites_fractional": [["O", 0.0877, 0.9692, 0.1893], ["Si", 0.7837, 0.6078, 0.5537], ["O", 0.1568, 0.7044, 0.1426], ["N", 0.0193, 0.2655, 0.8416], ["Mg", 0.6339, 0.5328, 0.0899], ["O", 0.0404, 0.4859, 0.928], ["Mg", 0.3055, 0.4717, 0.9471], ["O", 0.6315, 0.3866, 0.7944], ["Mg", 0.6425, 0.2223, 0.8093], ["O", 0.4457, 0.3138, 0.4371], ["O", 0.4873, 0.2085, 0.2514], ["O", 0.7736, 0.7974, 0.9237], ["Mg", 0.8246, 0.228, 0.4765], ["N", 0.4532, 0.3613, 0.9603], ["Mg", 0.555, 0.2584, 0.0689], ["O", 0.1362, 0.0608, 0.9822], ["Mg", 0.666, 0.6675, 0.2808], ["Mg", 0.7323, 0.5245, 0.823], ["Mg", 0.1534, 0.0826, 0.3157], ["Mg", 0.3851, 0.9984, 0.4324], ["Si", 0.9269, 0.4576, 0.425], ["Si", 0.0837, 0.8605, 0.457], ["Si", 0.9356, 0.4652, 0.0199], ["Mg", 0.3363, 0.2206, 0.9599], ["O", 0.2626, 0.8893, 0.058], ["Mg", 0.3901, 0.4703, 0.3544], ["Si", 0.7678, 0.0622, 0.0279], ["O", 0.1077, 0.8436, 0.5975], ["Mg", 0.628, 0.0367, 0.5783], ["O", 0.3887, 0.2236, 0.6484], ["O", 0.517, 0.5632, 0.2488], ["Mg", 0.6053, 0.9279, 0.2421], ["O", 0.1894, 0.8637, 0.7965], ["N", 0.6974, 0.9516, 0.0937], ["Si", 0.8882, 0.6095, 0.2144], ["O", 0.0889, 0.6768, 0.7585], ["Mg", 0.3038, 0.4622, 0.6642], ["Mg", 0.784, 0.2978, 0.0334], ["O", 0.92, 0.2492, 0.6174], ["O", 0.2491, 0.623, 0.5972], ["O", 0.9151, 0.656, 0.5714], ["O", 0.7648, 0.5453, 0.2201], ["Si", 0.1903, 0.006, 0.0995], ["Mg", 0.513, 0.0179, 0.9379], ["N", 0.3289, 0.6479, 0.3563], ["O", 0.8911, 0.7458, 0.237], ["O", 0.0924, 0.2371, 0.2964], ["O", 0.8654, 0.147, 0.0939], ["O", 0.4466, 0.9882, 0.2683], ["O", 0.5671, 0.1059, 0.7186], ["N", 0.6816, 0.1619, 0.962], ["Mg", 0.8982, 0.7433, 0.4144], ["Si", 0.4451, 0.8569, 0.6364], ["O", 0.2332, 0.4374, 0.283], ["O", 0.7925, 0.0555, 0.5481], ["N", 0.2866, 0.664, 0.9465], ["O", 0.8847, 0.3446, 0.3533], ["Si", 0.4397, 0.6841, 0.267], ["N", 0.7314, 0.6817, 0.4422], ["Si", 0.4229, 0.1004, 0.7162], ["N", 0.0851, 0.0871, 0.6863], ["Si", 0.5203, 0.4418, 0.8639], ["Mg", 0.7275, 0.3896, 0.2863], ["Si", 0.0717, 0.817, 0.735], ["O", 0.9389, 0.3542, 0.102], ["Si", 0.3429, 0.2558, 0.5207], ["Si", 0.2721, 0.7464, 0.0697], ["N", 0.2021, 0.3324, 0.0021], ["Mg", 0.6293, 0.8108, 0.4597], ["O", 0.582, 0.5642, 0.9199], ["O", 0.7136, 0.935, 0.375], ["O", 0.4365, 0.7534, 0.7358], ["O", 0.8124, 0.461, 0.9542], ["N", 0.9409, 0.871, 0.761], ["O", 0.4613, 0.1147, 0.0638], ["O", 0.9944, 0.8019, 0.9798], ["Si", 0.5412, 0.2195, 0.3839], ["O", 0.5809, 0.8757, 0.6033], ["Mg", 0.9363, 0.2235, 0.2362], ["Mg", 0.1472, 0.3548, 0.4058], ["Mg", 0.1678, 0.6129, 0.2927], ["Mg", 0.0872, 0.6575, 0.939], ["O", 0.435, 0.5055, 0.7675], ["N", 0.3768, 0.9867, 0.6283], ["O", 0.2588, 0.3647, 0.5334], ["Mg", 0.9352, 0.9862, 0.6301], ["Si", 0.3491, 0.6577, 0.4998], ["O", 0.9623, 0.5539, 0.3223], ["Mg", 0.9897, 0.1361, 0.9651], ["O", 0.0856, 0.7335, 0.4], ["N", 0.2653, 0.1119, 0.1764], ["Mg", 0.0734, 0.6069, 0.5929], ["O", 0.5286, 0.1019, 0.4566], ["O", 0.7053, 0.5963, 0.6718], ["O", 0.5372, 0.778, 0.3148], ["Mg", 0.2058, 0.0281, 0.5803], ["Si", 0.8324, 0.9996, 0.4176], ["O", 0.6651, 0.3643, 0.1337], ["Mg", 0.4687, 0.7055, 0.9117], ["O", 0.3927, 0.7272, 0.1423], ["N", 0.9458, 0.9131, 0.4536], ["Si", 0.0139, 0.2091, 0.7086], ["O", 0.2814, 0.1462, 0.4584], ["O", 0.5504, 0.8482, 0.9473], ["Si", 0.8968, 0.8645, 0.8987], ["O", 0.6671, 0.2741, 0.3941], ["Mg", 0.1902, 0.3052, 0.1725], ["Si", 0.4087, 0.0986, 0.1919], ["Si", 0.6715, 0.8253, 0.0207], ["O", 0.1865, 0.9523, 0.4249], ["Mg", 0.2035, 0.0255, 0.8318], ["O", 0.0455, 0.4571, 0.4962], ["O", 0.449, 0.5625, 0.5289], ["Mg", 0.5349, 0.6025, 0.6659], ["Mg", 0.0208, 0.8189, 0.1483], ["O", 0.8665, 0.1143, 0.348], ["O", 0.9516, 0.5857, 0.0922], ["O", 0.6551, 0.7143, 0.1061], ["Si", 0.1194, 0.3644, 0.8874], ["O", 0.8103, 0.4741, 0.5027], ["N", 0.3684, 0.0897, 0.8476], ["O", 0.3907, 0.7928, 0.5202], ["O", 0.2044, 0.4281, 0.7938], ["O", 0.8707, 0.0022, 0.9386], ["Mg", 0.2666, 0.7104, 0.7719]]}, "structure_after_r2scan": {"lattice_angstrom": [[11.765, -0.052, -0.078], [-0.052, 11.378, 0.311], [-0.078, 0.311, 11.403]], "sites_fractional": [["O", 0.1019, 0.9749, 0.1827], ["Si", 0.7871, 0.5978, 0.5612], ["O", 0.1583, 0.7112, 0.1374], ["N", 0.0073, 0.2799, 0.8304], ["Mg", 0.6217, 0.5317, 0.1089], ["O", 0.0331, 0.5006, 0.9192], ["Mg", 0.3139, 0.4812, 0.9665], ["O", 0.6196, 0.3875, 0.8069], ["Mg", 0.6532, 0.2246, 0.8039], ["O", 0.4491, 0.317, 0.4278], ["O", 0.4861, 0.2019, 0.2514], ["O", 0.7789, 0.8002, 0.9108], ["Mg", 0.8118, 0.2094, 0.4721], ["N", 0.4508, 0.3565, 0.9898], ["Mg", 0.562, 0.2459, 0.0826], ["O", 0.1386, 0.0739, 0.9708], ["Mg", 0.7112, 0.7196, 0.2685], ["Mg", 0.724, 0.5268, 0.8371], ["Mg", 0.175, 0.0929, 0.3005], ["Mg", 0.3806, 0.9918, 0.4459], ["Si", 0.9224, 0.4438, 0.4405], ["Si", 0.0814, 0.8709, 0.4468], ["Si", 0.9398, 0.4677, 0.0196], ["Mg", 0.3214, 0.2257, 0.9724], ["O", 0.265, 0.8952, 0.0421], ["Mg", 0.3706, 0.4643, 0.3381], ["Si", 0.7761, 0.0597, 0.0238], ["O", 0.1096, 0.8506, 0.5894], ["Mg", 0.6218, 0.0289, 0.5876], ["O", 0.3904, 0.2314, 0.6458], ["O", 0.4966, 0.5466, 0.2351], ["Mg", 0.5918, 0.937, 0.2221], ["O", 0.1912, 0.8708, 0.7882], ["N", 0.7184, 0.9392, 0.092], ["Si", 0.8899, 0.602, 0.2225], ["O", 0.0891, 0.6828, 0.7662], ["Mg", 0.3073, 0.4629, 0.6573], ["Mg", 0.7827, 0.2962, 0.0361], ["O", 0.8997, 0.1995, 0.6262], ["O", 0.2434, 0.6242, 0.5944], ["O", 0.9239, 0.6273, 0.5839], ["O", 0.7635, 0.5488, 0.2292], ["Si", 0.1983, 0.0109, 0.0863], ["Mg", 0.5259, 0.0268, 0.9363], ["N", 0.3364, 0.6471, 0.3579], ["O", 0.8888, 0.7421, 0.2362], ["O", 0.0938, 0.2368, 0.286], ["O", 0.872, 0.1471, 0.0883], ["O", 0.431, 0.9747, 0.2888], ["O", 0.5679, 0.1068, 0.7244], ["N", 0.6836, 0.1615, 0.9634], ["Mg", 0.9136, 0.7307, 0.426], ["Si", 0.4413, 0.8556, 0.6425], ["O", 0.21, 0.453, 0.2705], ["O", 0.776, 0.0342, 0.5347], ["N", 0.2881, 0.6659, 0.9503], ["O", 0.882, 0.3369, 0.3591], ["Si", 0.4471, 0.6772, 0.2636], ["N", 0.7459, 0.6839, 0.4475], ["Si", 0.4248, 0.1065, 0.7233], ["N", 0.1035, 0.1043, 0.6842], ["Si", 0.5118, 0.4345, 0.8811], ["Mg", 0.7256, 0.3915, 0.2979], ["Si", 0.0733, 0.8234, 0.7283], ["O", 0.9645, 0.3518, 0.1022], ["Si", 0.3461, 0.2612, 0.5132], ["Si", 0.275, 0.7514, 0.0672], ["N", 0.1967, 0.3505, 0.9799], ["Mg", 0.6265, 0.7987, 0.4604], ["O", 0.5735, 0.5643, 0.9224], ["O", 0.7113, 0.917, 0.3524], ["O", 0.4324, 0.7481, 0.7443], ["O", 0.8163, 0.4566, 0.9599], ["N", 0.947, 0.8815, 0.7531], ["O", 0.5077, 0.0654, 0.0972], ["O", 0.9935, 0.8111, 0.9828], ["Si", 0.5386, 0.2162, 0.385], ["O", 0.5737, 0.8657, 0.6028], ["Mg", 0.9359, 0.2177, 0.2383], ["Mg", 0.1411, 0.352, 0.4009], ["Mg", 0.1723, 0.6263, 0.2956], ["Mg", 0.0883, 0.67, 0.9481], ["O", 0.4168, 0.4934, 0.7869], ["N", 0.3785, 0.9896, 0.641], ["O", 0.2695, 0.3776, 0.512], ["Mg", 0.929, 0.0058, 0.6204], ["Si", 0.348, 0.6621, 0.5036], ["O", 0.9606, 0.5501, 0.3395], ["Mg", 0.9913, 0.1439, 0.9599], ["O", 0.0855, 0.7495, 0.3802], ["N", 0.2838, 0.1165, 0.1476], ["Mg", 0.0739, 0.5621, 0.638], ["O", 0.5233, 0.097, 0.4637], ["O", 0.705, 0.5909, 0.678], ["O", 0.5487, 0.7655, 0.3053], ["Mg", 0.2053, 0.0205, 0.5831], ["Si", 0.8219, 0.9858, 0.4053], ["O", 0.6725, 0.3575, 0.1419], ["Mg", 0.4684, 0.7144, 0.9238], ["O", 0.3957, 0.7376, 0.1401], ["N", 0.9435, 0.9141, 0.4469], ["Si", 0.0137, 0.2097, 0.7059], ["O", 0.2848, 0.1519, 0.4535], ["O", 0.5617, 0.8554, 0.9374], ["Si", 0.9003, 0.8721, 0.8911], ["O", 0.6634, 0.2679, 0.4001], ["Mg", 0.1453, 0.3439, 0.152], ["Si", 0.4149, 0.0846, 0.1965], ["Si", 0.6814, 0.8247, 0.0102], ["O", 0.1861, 0.9631, 0.4195], ["Mg", 0.2135, 0.0318, 0.8285], ["O", 0.0376, 0.4217, 0.5142], ["O", 0.4489, 0.5754, 0.5521], ["Mg", 0.5339, 0.601, 0.6899], ["Mg", 0.0229, 0.8251, 0.1552], ["O", 0.8496, 0.1096, 0.3375], ["O", 0.955, 0.5807, 0.1011], ["O", 0.6587, 0.7085, 0.0958], ["Si", 0.1084, 0.3831, 0.8664], ["O", 0.8046, 0.4596, 0.5124], ["N", 0.3761, 0.1014, 0.8593], ["O", 0.3788, 0.8039, 0.5228], ["O", 0.1645, 0.4454, 0.7481], ["O", 0.8733, 0.0115, 0.9259], ["Mg", 0.2634, 0.7089, 0.7718]]}, "run_times": ["r²SCAN and HSE06 on the channel's crystal in our DFT code (4 atoms): 11 s on 16 vCPUs (Intel Xeon).", "melt, quench and vibrations of the glass with PET-MAD, 6 runs (125 atoms): 2,626 to 3,524 s each on 4 vCPUs (AMD EPYC).", "r²SCAN relaxation of the glass in our DFT code, 6 runs (125 atoms): 134 to 455 s each on 16 vCPUs (AMD EPYC, Intel Xeon).", "levels of the glass in our DFT code, once with HSE06 and twice with dielectric-dependent PBE0, 6 runs (125 atoms): 234 to 472 s each on 16 vCPUs (AMD EPYC, Intel Xeon).", "melt and quench of the insulator on the channel with PET-MAD, 10 runs (312 atoms): 884 to 1,759 s each on 16 vCPUs (AMD EPYC, Intel Xeon).", "r²SCAN relaxation of the stack in our DFT code, 10 runs (402 atoms): 502 to 1,183 s each on 16 vCPUs (AMD EPYC, Intel Xeon)."]}